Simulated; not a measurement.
{"formula": "Li2NiMnTi2O8", "space_group": "C2/m", "property": "Bader charges", "method": {"name": "r²SCAN+U (U = 2.4 eV on Ni, 1.7 eV on Mn and 1.4 eV on Ti), with Bader's analysis of the density", "program": "our DFT code", "known_error": "In our tests on over 100 crystals, our DFT code's and VASP's mean charges of an element differed by 0.01 e in the median, and by about 0.3 e at most, in perchlorates, where our DFT code's match a calculation with all the electrons."}, "notes": ["Sites are numbered by element in the order of the structure's list, and are given only where an element's atoms differ by 0.05 e or more.", "A Bader charge is not an oxidation state: in a salt it's usually smaller, and in an alloy it also counts how the atoms share the space.", "Our own script averages the atoms' charges, and gives any maximum of the density on a bond between two like atoms of a non-metal or metalloid to those atoms.", "The remaining notes are on the crystal's structure and ground state.", "In our tests on oxides, the gap in r²SCAN with a U missed measured ones by 0.5 eV on average, and was about as often too wide as too narrow.", "r²SCAN+U can choose the wrong magnetic order, or give one to a crystal that really has none."], "caution": "The crystal's structure or ground state is in some doubt; see the notes after the results.", "structure": {"cell": {"a": 10.057, "b": 5.913, "c": 5.885, "beta": 124.95}, "sites": [["Li", "4i", 0.377, 0, 0.1403], ["Ni", "2a", 0, 0, 0], ["Mn", "2c", 0, 0, 0.5], ["Ti", "4f", 0.25, 0.25, 0.5], ["O", "4i", 0.236, 0, 0.7158], ["O", "4i", 0.2481, 0, 0.2839], ["O", "8j", 0.0138, 0.2237, 0.2808]], "relaxed_in": "r²SCAN+U (U = 2.4 eV on Ni, 1.7 eV on Mn and 1.4 eV on Ti)", "starting_structure": "a calculated one from the Materials Project"}, "values": {"mean_charges_e": {"Li": 0.91, "Ni": 1.31, "Mn": 1.99, "Ti": 2.37, "O": -1.23}, "charges_of_unlike_sites_e": {"O1": -1.23, "O2": -1.27, "O3": -1.21}, "mean_basin_volumes_Å3": {"Li": 3.2, "Ni": 8.8, "Mn": 6.7, "Ti": 6.7, "O": 13.5}}, "ground_state": {"method": "r²SCAN+U", "program": "our DFT code", "energy_above_hull_meV_per_atom": 30, "magnetic_order": "antiferromagnetic"}, "notes_on_the_results": {"notes": ["The remaining notes are on the crystal's structure and ground state.", "In rougher runs, whose k-points may differ, another magnetic order lies only 2.4 meV per Ni or Mn atom above the one that is given, and has a gap in r²SCAN+U that is about 0.5 eV narrower."]}, "run_times": {"this_property": ["Our DFT code, r²SCAN+U single point with Bader charges (28 atoms, 150 k-points, spin-polarised): 87 s on 16 vCPUs (Intel Xeon)."]}}